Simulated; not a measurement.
{"formula": "Gd2ICl5", "space_group": "Pm", "property": "refractive index and optical absorption", "method": {"name": "r²SCAN+rVV10 by independent particles, moved to HSE06's gap, without excitons, local fields, phonons or spin–orbit coupling", "program": "dft", "known_error": "We have no test on magnets, and in our tests on 54 other crystals with direct gaps over 1.2 eV, it missed the refractive index measured below the gap by 3% on average."}, "notes": ["In a magnet one shift for all transitions is crude, and those within an ion's own shell, which colour many such crystals, are missing. If p, d or f levels of I form a band edge, spin–orbit coupling mixes them, which can brighten a weak or forbidden transition, though not one that parity forbids, and can shrink the spread between polarisations. r²SCAN+rVV10 misplaces the f levels of Gd, so the transitions from or to them are unreliable.", "Spin–orbit coupling, which is left out, narrows the band gap by an estimated 0.34 eV, and may move the onsets by as much.", "The onsets share the error of HSE06's gap. In our tests on 150 semiconductors to which it gave 1 to 4 eV, HSE06 missed the measured gap by 0.3 eV on average, and was up to about 1 eV too narrow in ionic ones.", "Coordinates of k are in the reciprocal axes of the conventional cell.", "The remaining notes are on the crystal's structure and ground state.", "The gap of a halide in r²SCAN+rVV10 is typically 25 to 35% too narrow, by our tests.", "With spin–orbit coupling a gap in r²SCAN+rVV10 is usually too narrow, so it needn't be nearer the real one than the gap without.", "r²SCAN+rVV10 can choose the wrong magnetic order, or give one to a crystal that really has none."], "caution": "The crystal's structure or ground state is in some doubt; see the notes after the results.", "structure": {"cell": {"a": 7.42, "b": 4.001, "c": 7.808, "beta": 112.18}, "sites": [["Gd", "1a", 0, 0, 0], ["Gd", "1b", 0.389, 0.5, 0.7042], ["I", "1a", 0.4316, 0, 0.4142], ["Cl", "1a", 0.1116, 0, 0.652], ["Cl", "1a", 0.5914, 0, 0.949], ["Cl", "1b", 0.2686, 0.5, 0.0112], ["Cl", "1b", 0.7978, 0.5, 0.7491], ["Cl", "1b", 0.9589, 0.5, 0.2231]], "relaxed_in": "r²SCAN+rVV10", "starting_structure": "a calculated one, made by putting other elements into a structure from the Materials Project or the Crystallography Open Database and relaxing it with the learned potential PET-OMat"}, "values": {"refractive_index_at_long_wavelengths": 1.97, "electronic_permittivity": 3.89, "refractive_index_at_589_nm": 2.02, "refractive_index_at_589_nm_by_polarisation": {"nearly perpendicular to the bc plane": 1.97, "at 7° from c": 2.03, "along b": 2.06}, "birefringence_at_long_wavelengths": 0.085, "birefringence_at_589_nm": 0.095, "abbe_number": 28, "onset_of_direct_absorption_at_1_per_μm_eV": 3.87, "onset_above_band_gap_eV": 0.12, "onset_of_direct_absorption_at_10_per_μm_eV": 5.2, "direct_absorption_at_589_nm_per_μm": 0, "efficiency_of_an_ideal_solar_cell_0.5_μm_thick_by_direct_absorption_percent": 0.1}, "ground_state": {"method": "r²SCAN+rVV10", "program": "dft", "energy_above_hull_meV_per_atom": 23, "magnetic_order": "ferromagnetic", "kind_of_order_is_decided_in_this_method": false}, "notes_on_the_results": {"notes": ["Every transition is moved up by 1.22 eV, which makes the least direct gap 3.79 eV, as in HSE06. The band gap in HSE06 is 3.75 eV, and without phonons nothing is absorbed between the two.", "The transition across r²SCAN+rVV10's least direct gap, at the zone-boundary point k = (0.5, 0, −0.5), is forbidden or nearly so: its Kane energy 2|p|²/m is under 0.01 eV. The first transition at that point whose mean Kane energy is 1 eV or more lies 1.90 eV higher.", "Some polarisation reaches 1 per μm at 3.86 eV, and at 3.99 eV all of them do, a spread of 0.13 eV. The first polarisation lies along b and the last at 15° from a, 90° apart.", "Up to 11 eV, the mean ε₂, smoothed by 0.1 eV, has peaks of 0.65 at 4.1 eV, 0.62 at 4.6 eV and 5.4 at 9.0 eV.", "The remaining notes are on the crystal's structure and ground state.", "The crystal's relaxation moved far from the starting structure.", "The crystal's strongest bonds, judged by their lengths, formed layers before its relaxation, and now form a three-dimensional network.", "The magnetic order is undecided, since the lowest states are too close to rank with confidence."]}, "run_times": {"this_property": ["HSE06 single point with band energies (8 atoms, 45 k-points, bands at 8 k-points, spin-polarised): 48 s on 16 vCPUs (Intel Xeon).", "r²SCAN+rVV10 single point with independent-particle optics (8 atoms, 288 k-points, 114 bands, k·p interpolation between the k-points, spin-polarised): 1.9 min on 16 vCPUs (Intel Xeon).", "r²SCAN+rVV10 single point with independent-particle optics (8 atoms, 288 k-points, 1 k-point for the optics, 42 empty bands, spin-polarised): 1.7 min on 16 vCPUs (Intel Xeon).", "Together these used 70 vCPU-minutes."]}}